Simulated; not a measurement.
{"formula": "CsCu2SnCl8", "space_group": "P-1", "property": "band gap", "method": {"name": "HSE06, without phonons or spin–orbit coupling, but for the values that name the coupling", "program": "dft", "known_error": "In our tests on 44 magnetic insulators of 3d metals, HSE06 missed the measured gap, mostly an edge of absorption, by 0.7 eV on average, and was usually too wide."}, "notes": ["Whether the gap is direct is judged in the zone of the magnetic cell, which is twice as large as the crystal's primitive cell and folds its bands.", "That is with the moments along c, and is only an estimate, since a magnet's band edges may be other states in the two methods.", "The remaining notes are on the crystal's structure and ground state.", "r²SCAN binds monovalent Cu in halides too weakly against divalent Cu and the metal, by 0.3 to 0.5 eV for each Cu atom in our tests against measurement. So it makes the real CuCl, CuBr and CuI unstable, and halides with less Cu too stable.", "r²SCAN+rVV10 can choose the wrong magnetic order, or give one to a crystal that really has none."], "caution": "The crystal's structure or ground state is in some doubt; see the notes after the results.", "structure": {"cell": {"a": 6.659, "b": 6.133, "c": 8.781, "alpha": 64.23, "beta": 84.12, "gamma": 71.87}, "sites": [["Cs", "1a", 0, 0, 0], ["Cu", "2i", 0.4361, 0.0359, 0.1647], ["Sn", "1b", 0, 0, 0.5], ["Cl", "2i", 0.1404, 0.2875, 0.2336], ["Cl", "2i", 0.2144, 0.6532, 0.447], ["Cl", "2i", 0.3016, 0.9631, 0.6656], ["Cl", "2i", 0.4351, 0.3067, 0.8847]], "relaxed_in": "r²SCAN+rVV10", "starting_structure": "a calculated one from the Alexandria database"}, "values": {"band_gap_eV": 0.91, "gap_type": "indirect", "least_direct_gap_eV": 0.96, "band_gap_with_spin_orbit_eV": 0.91, "sizes_of_the_largest_moments_within_atomic_spheres_μB": {"Cu": 0.34, "Cl": 0.11}}, "ground_state": {"method": "r²SCAN+rVV10", "program": "dft", "energy_above_hull_meV_per_atom": 75, "band_gap_eV": 0.35, "band_gap_with_spin_orbit_eV": 0.35, "magnetic_order": "antiferromagnetic", "kind_of_order_is_decided_in_this_method": false}, "notes_on_the_results": {"notes": ["Spin–orbit coupling doesn't change the gap in r²SCAN+rVV10 on this structure, and so is taken not to change HSE06's.", "The remaining notes are on the crystal's structure and ground state.", "The crystal's relaxation moved far from the starting structure.", "The crystal's strongest bonds, judged by their lengths, formed layers before its relaxation, and now form a three-dimensional network.", "The magnetic order is undecided, since the lowest states are too close to rank with confidence.", "The gap depends on the order: in r²SCAN+rVV10 and on the same k-points, another state, with a net moment of 1.0 μB per formula unit, has a gap that is 0.12 eV narrower."]}, "run_times": {"this_property": ["HSE06 single point with band energies, 2 runs (24 atoms, 12 k-points, bands at 8 k-points, spin-polarised): 42 to 43 s each on 32 vCPUs (Intel Xeon).", "PBEsol+U single point, 2 runs (24 atoms, 6 k-points, spin-polarised): 18 to 21 s each on 4 vCPUs (Intel Xeon).", "PBEsol+U search for the lowest filling of the orbitals (24 atoms, 6 k-points, spin-polarised, light settings): 40 s on 4 vCPUs (Intel Xeon).", "Together these used 51 vCPU-minutes."]}}